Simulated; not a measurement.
{"formula": "NH4F", "space_group": "P-43m", "property": "effective masses", "method": {"name": "r²SCAN+rVV10 without spin–orbit coupling or phonons, as the bare bands' conductivity masses, averaged over each edge's carriers at 300 K", "program": "The DFT code and BoltzTraP2 26.3.1"}, "notes": ["The distance to the next band is the least at one k-point, among the states within 0.1 eV of the edge.", "Spin–orbit coupling splits a degenerate valence top, and in our tests on nine cubic crystals made the holes' density-of-states mass 1.8 times lighter.", "The remaining notes are on the crystal's structure and ground state.", "In a crystal of molecules, the gap in r²SCAN+rVV10 was typically 35 to 45% narrower than by G₀W₀ in our tests."], "caution": "Some of these results are doubtful; see the notes after them.", "structure": {"cell": {"a": 3.241}, "sites": [["N", "1a", 0, 0, 0], ["H", "4e", 0.1847, 0.1847, 0.1847], ["F", "1b", 0.5, 0.5, 0.5]], "relaxed_in": "r²SCAN+rVV10", "starting_structure": "a calculated one from the Materials Cloud three-dimensional crystals database, as copied in the data set Massive Atomic Diversity"}, "values": {"electron_mass_mₑ": 0.49, "electron_density_of_states_mass_mₑ": 0.49, "effective_density_of_conduction_states_at_300_K_per_cm3": 8.6e+18, "conduction_bottom_at": "Γ", "distance_to_the_next_conduction_band_eV": 4.73, "hole_mass_mₑ": 4.6, "hole_density_of_states_mass_mₑ": 9.9, "effective_density_of_valence_states_at_300_K_per_cm3": 7.8e+20, "valence_top_at": "Γ", "distance_to_the_next_valence_band_eV": 0.0}, "ground_state": {"method": "r²SCAN+rVV10", "program": "dft", "energy_above_hull_meV_per_atom": 0, "magnetic_order": "none"}, "notes_on_the_results": {"notes": ["Three bands meet at the valence top, to within 5 meV."], "on_the_method": {"known_error": "We have no test on crystals of molecules or on bands as narrow as its holes', whose masses depend strongly on the functional, and whose real carriers often hop as small polarons."}}, "run_times": {"this_property": ["r²SCAN+rVV10 single point with band energies, 6 runs (6 atoms, 256 k-points): from 4 s (bands at 70 k-points) to 7 s (bands at 320 k-points) on 4 vCPUs (AMD EPYC), summing to 31 s.", "BoltzTraP2, band interpolation and Boltzmann transport (6 atoms, 4 bands, 306 irreducible k-points): 38 s on 4 vCPUs (AMD EPYC).", "Together these used 4.6 vCPU-minutes."]}}